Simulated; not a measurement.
{"formula": "U3Hf2ZrN6", "space_group": "C2/m", "property": "Bader charges", "method": {"name": "r²SCAN, with Bader's analysis of the density", "program": "our DFT code", "known_error": "In our tests on over 100 crystals, our DFT code's and VASP's mean charges of an element differed by 0.01 e in the median, and by about 0.3 e at most, in perchlorates, where our DFT code's match a calculation with all the electrons."}, "notes": ["A Bader charge is not an oxidation state: in a salt it's usually smaller, and in an alloy it also counts how the atoms share the space.", "Our own script averages the atoms' charges, and gives any maximum of the density on a bond between two like atoms of a non-metal or metalloid to those atoms.", "Electrons between the atoms, as in an electride, count as an atom's unless the density has a maximum there.", "The values leave out spin–orbit coupling.", "The remaining notes are on the crystal's structure and ground state.", "A partly filled 5f shell has several states in r²SCAN, and a calculation can end in one that is up to 0.1 eV per atom above the lowest, with another gap and another ranking of the magnetic orders. In our tests, r²SCAN's volumes for metals with moments on uranium ran from 4% too small to 7% too large. In our tests against measurement, r²SCAN bound U₂N₃ too strongly, by 0.12 to 0.15 eV per atom, though it had UN's formation energy right.", "DFT can miss strong correlation in the 5f bands of uranium, so the real states at the Fermi level may be quite different.", "r²SCAN can give a metal moments that are too large, or that the real one lacks, and can choose the wrong order."], "caution": "The crystal's structure or ground state is in some doubt; see the notes after the results.", "values": {"mean_charges_e": {"U": 1.53, "Hf": 2.18, "Zr": 2.07, "N": -1.84}, "mean_basin_volumes_Å3": {"U": 17.8, "Hf": 10.9, "Zr": 11.3, "N": 11.9}}, "structure": {"cell": {"a": 5.65, "b": 9.785, "c": 6.021, "beta": 108.24}, "sites": [["U", "2a", 0, 0, 0], ["U", "4g", 0, 0.3338, 0], ["Hf", "4h", 0, 0.1667, 0.5], ["Zr", "2d", 0, 0.5, 0.5], ["N", "4i", 0.2347, 0, 0.718], ["N", "8j", 0.2418, 0.3311, 0.7185]], "relaxed_in": "r²SCAN", "starting_structure": "a calculated one from the Alexandria database"}, "ground_state": {"method": "r²SCAN", "program": "our DFT code", "energy_above_hull_meV_per_atom": 1, "magnetic_order": "ferromagnetic"}, "notes_on_the_results": {"notes": ["The remaining notes are on the crystal's structure and ground state.", "The ground state's moments on uranium are the spins alone, without the orbital moments that spin–orbit coupling brings. The real moments on uranium, and their order, may be quite different, and in many such metals they vanish."]}, "run_times": {"this_property": ["Our DFT code, r²SCAN single point with Bader charges (12 atoms, 648 k-points, spin-polarised): 55 s on 16 vCPUs (AMD EPYC)."]}}